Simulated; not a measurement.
{"formula": "NaLi2AgS2", "space_group": "Ibam", "property": "band gap", "method": {"name": "HSE06, without phonons or spin–orbit coupling, but for the values that name the coupling", "program": "dft", "known_error": "In our tests on 80 compounds of Cu or Ag, HSE06 missed the measured gap by 0.35 eV on average, and was usually too narrow."}, "notes": ["HSE06's band edges were sought on its k-mesh, at points where the ground state's bands lie at or near their edges, and where its own levels pointed to a narrower gap. So a place that symmetry doesn't fix is usually taken from those bands, and is only rough.", "Coordinates of k are in the reciprocal axes of the conventional cell."], "structure": {"cell": {"a": 5.924, "b": 12.146, "c": 6.311}, "sites": [["Na", "4a", 0, 0, 0.25], ["Li", "8g", 0, 0.2611, 0.25], ["Ag", "4d", 0.5, 0, 0], ["S", "8j", 0.2373, 0.1484, 0]], "relaxed_in": "r²SCAN", "starting_structure": "a calculated one, made by putting other elements into a structure from the Materials Project or the Crystallography Open Database and relaxing it with the learned potential PET-OMat"}, "values": {"band_gap_eV": 3.47, "gap_type": "indirect", "valence_top_at": "zone-boundary point k = (0, 1, 0)", "conduction_bottom_at": "near k = (0, 0.13, 0)", "least_direct_gap_eV": 3.57, "least_direct_gap_at": "zone-boundary point k = (0, 1, 0)", "band_gap_with_spin_orbit_eV": 3.46}, "ground_state": {"method": "r²SCAN", "program": "dft", "energy_above_hull_meV_per_atom": 10, "band_gap_eV": 2.91, "magnetic_order": "none"}, "notes_on_the_results": {"notes": ["The gap with spin–orbit coupling is HSE06's, less the 0.01 eV that the coupling takes from the gap in r²SCAN on this structure."]}, "run_times": {"this_property": ["HSE06 single point with band energies (12 atoms, 48 k-points, bands at 3 k-points): 13 s on 16 vCPUs (Intel Xeon).", "r²SCAN+SOC single point with band energies (12 atoms, 48 k-points, with a search for the band edges over many further k-points): 11 s on 16 vCPUs (Intel Xeon).", "Together these used 6.4 vCPU-minutes.", "Of these, the runs added for a study of the band edges with spin–orbit coupling (methods run: r²SCAN+SOC) used 2.9 vCPU-minutes.", "A calculation may also rest on runs that weren't added for it."]}}